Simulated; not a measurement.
{"series": "the step Si–H–Si → Si–Si + H on a nearby anion, in a cell of charge +1, at the O vacancy of amorphous SiO₂ in a stack of SiO₂ on strained Si₀.₅Ge₀.₅(001), by its depth at interface 1, strained Si₀.₅Ge₀.₅(001) under SiO₂", "what_changes": "its depth, and with it the local bonds and strain, which differ from site to site", "about": "These values are gathered from the members' own records, and the series may have further members that aren't given here. A pair of members is compared in the methods that have both. The methods disagree on it if two put it in opposite orders, each by more than any stated margin, and it's otherwise too close to tell if one is within that margin. Signs are counted likewise. A percentage is null where the mean size is within the margin. Agreement between methods doesn't show that they're right.", "quantities": [{"quantity": "the barrier from the start, in eV", "methods_and_checks": ["Plane-wave PAW DFT, with waves that fade out about a cutoff of 510 eV and end at 561, the one k-point (¼, ¼, ¼) and 0.01 eV of Gaussian smearing. A learned potential proposed each route, and r²SCAN and HSE06 each relaxed its ends and its elastic band, unless a member's note says otherwise. The other hybrids are single points on HSE06's path, and the other functionals on r²SCAN's. Each member has its own lowest route, so the partner atoms can differ, as well as what the series changes. A route has a start and an end. Each is this route's own local minimum, with the reactants or the products side by side, and their lowest form can lie well under it. Against 10 measured activation energies of H₂'s reaction with dangling bonds and of the H's loss, with zero-point terms, HSE06 was 0.35 eV off on average (16% of their size). That missed our marks, but beat predicting no change between like cases. The others' mean misses were: HISS 0.36 eV (17%), r²SCAN 0.39 eV (18%). At the Si and Ge of a channel, its barriers counted from H₂ in the gas were on average 0.33 eV too low (21%), and its energies to free an H atom 0.48 eV too high (18%). Some of the measured barriers count from H₂ dissolved in the oxide, which could move that first error by 0.1 eV (6%) either way. Those are all in Si, SiGe, SiC or SiO₂, and no other material's, passivant's or step's energy was checked. On SiO₂ on strained Si₀.₅Ge₀.₅(001): The disorder of so small a cell leaves a built-in field of about 0.5 V/nm in the film, in HSE06, which shifts its levels with depth."], "members": [{"member": "at a depth of -0.9 Å (O208, which was bonded to two O, one Ge and one Si)", "HSE06": 1.79, "HISS": 2.01, "r²SCAN": 1.83}, {"member": "at a depth of 5.7 Å (O153, which was bonded to four O)", "note": "In r²SCAN another route's end, with the products placed otherwise, lies 0.30 eV under this one's, so the barrier from there is that much higher.", "HSE06": 2.46, "HISS": 2.76, "r²SCAN": 2.47}], "agreement": {"margin": 0.05, "all methods": {"on_each_member's_sign": {"agree": 2, "disagree": 0}, "on_each_pair's_order": {"agree": 1, "disagree": 0}}, "HISS against HSE06": {"on_each_member's_sign": {"agree": 2, "disagree": 0}, "on_each_pair's_order": {"agree": 1, "disagree": 0}, "mean_difference": 0.26, "mean_absolute_difference_as_percent_of_the_mean_size": 12.2, "mean_absolute_difference_in_changes_between_members_as_percent_of_their_mean_size": 11.9}, "r²SCAN against HSE06": {"on_each_member's_sign": {"agree": 2, "disagree": 0}, "on_each_pair's_order": {"agree": 1, "disagree": 0}, "mean_difference": 0.025, "mean_absolute_difference_as_percent_of_the_mean_size": 1.2, "mean_absolute_difference_in_changes_between_members_as_percent_of_their_mean_size": 4.5}}}, {"quantity": "the reverse barrier, in eV", "methods_and_checks": ["Plane-wave PAW DFT, with waves that fade out about a cutoff of 510 eV and end at 561, the one k-point (¼, ¼, ¼) and 0.01 eV of Gaussian smearing. A learned potential proposed each route, and r²SCAN and HSE06 each relaxed its ends and its elastic band, unless a member's note says otherwise. The other hybrids are single points on HSE06's path, and the other functionals on r²SCAN's. Each member has its own lowest route, so the partner atoms can differ, as well as what the series changes. A route has a start and an end. Each is this route's own local minimum, with the reactants or the products side by side, and their lowest form can lie well under it. Against 10 measured activation energies of H₂'s reaction with dangling bonds and of the H's loss, with zero-point terms, HSE06 was 0.35 eV off on average (16% of their size). That missed our marks, but beat predicting no change between like cases. The others' mean misses were: HISS 0.36 eV (17%), r²SCAN 0.39 eV (18%). At the Si and Ge of a channel, its barriers counted from H₂ in the gas were on average 0.33 eV too low (21%), and its energies to free an H atom 0.48 eV too high (18%). Some of the measured barriers count from H₂ dissolved in the oxide, which could move that first error by 0.1 eV (6%) either way. Those are all in Si, SiGe, SiC or SiO₂, and no other material's, passivant's or step's energy was checked. On SiO₂ on strained Si₀.₅Ge₀.₅(001): The disorder of so small a cell leaves a built-in field of about 0.5 V/nm in the film, in HSE06, which shifts its levels with depth."], "members": [{"member": "at a depth of -0.9 Å (O208, which was bonded to two O, one Ge and one Si)", "HSE06": 1.01, "HISS": 1.14, "r²SCAN": 0.92}, {"member": "at a depth of 5.7 Å (O153, which was bonded to four O)", "note": "In r²SCAN another route's end, with the products placed otherwise, lies 0.30 eV under this one's, so the barrier from there is that much higher.", "HSE06": 1.52, "HISS": 1.59, "r²SCAN": 1.43}], "agreement": {"margin": 0.05, "all methods": {"on_each_member's_sign": {"agree": 2, "disagree": 0}, "on_each_pair's_order": {"agree": 1, "disagree": 0}}, "HISS against HSE06": {"on_each_member's_sign": {"agree": 2, "disagree": 0}, "on_each_pair's_order": {"agree": 1, "disagree": 0}, "mean_difference": 0.1, "mean_absolute_difference_as_percent_of_the_mean_size": 7.9, "mean_absolute_difference_in_changes_between_members_as_percent_of_their_mean_size": 11.8}, "r²SCAN against HSE06": {"on_each_member's_sign": {"agree": 2, "disagree": 0}, "on_each_pair's_order": {"agree": 1, "disagree": 0}, "mean_difference": -0.09, "mean_absolute_difference_as_percent_of_the_mean_size": 7.1, "mean_absolute_difference_in_changes_between_members_as_percent_of_their_mean_size": 0.0}}}, {"quantity": "the reaction energy, in eV", "methods_and_checks": ["Plane-wave PAW DFT, with waves that fade out about a cutoff of 510 eV and end at 561, the one k-point (¼, ¼, ¼) and 0.01 eV of Gaussian smearing. A learned potential proposed each route, and r²SCAN and HSE06 each relaxed its ends and its elastic band, unless a member's note says otherwise. The other hybrids are single points on HSE06's path, and the other functionals on r²SCAN's. Each member has its own lowest route, so the partner atoms can differ, as well as what the series changes. A route has a start and an end. Each is this route's own local minimum, with the reactants or the products side by side, and their lowest form can lie well under it. Against 10 measured activation energies of H₂'s reaction with dangling bonds and of the H's loss, with zero-point terms, HSE06 was 0.35 eV off on average (16% of their size). That missed our marks, but beat predicting no change between like cases. The others' mean misses were: HISS 0.36 eV (17%), r²SCAN 0.39 eV (18%). At the Si and Ge of a channel, its barriers counted from H₂ in the gas were on average 0.33 eV too low (21%), and its energies to free an H atom 0.48 eV too high (18%). Some of the measured barriers count from H₂ dissolved in the oxide, which could move that first error by 0.1 eV (6%) either way. Those are all in Si, SiGe, SiC or SiO₂, and no other material's, passivant's or step's energy was checked. On SiO₂ on strained Si₀.₅Ge₀.₅(001): The disorder of so small a cell leaves a built-in field of about 0.5 V/nm in the film, in HSE06, which shifts its levels with depth."], "members": [{"member": "at a depth of -0.9 Å (O208, which was bonded to two O, one Ge and one Si)", "HSE06": 0.78, "HISS": 0.87, "r²SCAN": 0.92}, {"member": "at a depth of 5.7 Å (O153, which was bonded to four O)", "note": "In r²SCAN another route's end, with the products placed otherwise, lies 0.30 eV under this one's, so the barrier from there is that much higher.", "HSE06": 0.94, "HISS": 1.17, "r²SCAN": 1.04}], "agreement": {"margin": 0.05, "all methods": {"on_each_member's_sign": {"agree": 2, "disagree": 0}, "on_each_pair's_order": {"agree": 1, "disagree": 0}}, "HISS against HSE06": {"on_each_member's_sign": {"agree": 2, "disagree": 0}, "on_each_pair's_order": {"agree": 1, "disagree": 0}, "mean_difference": 0.16, "mean_absolute_difference_as_percent_of_the_mean_size": 18.6, "mean_absolute_difference_in_changes_between_members_as_percent_of_their_mean_size": 87.5}, "r²SCAN against HSE06": {"on_each_member's_sign": {"agree": 2, "disagree": 0}, "on_each_pair's_order": {"agree": 1, "disagree": 0}, "mean_difference": 0.12, "mean_absolute_difference_as_percent_of_the_mean_size": 14.0, "mean_absolute_difference_in_changes_between_members_as_percent_of_their_mean_size": 25.0}}}]}